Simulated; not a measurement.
{"title": "Si₃H₈(g) → Si₂H₅* + SiH₃*, at two bonded surface atoms (bare Si and bare Si) on otherwise H-covered Si(110)", "sort": "dissociative adsorption", "process": "epitaxy on Si from the vapour, or its doping, pretreatment or contamination", "equation": "Si₃H₈(g) → Si₂H₅* + SiH₃*", "surface": "H-covered Si(110): unreconstructed. Each dangling bond bears H, except at the reacting site. The site is two bonded surface atoms (Si and Si), which are bare. What it costs to uncover a site isn't counted. In the equation, * marks a group on the surface.", "molecules": ["trisilane"], "series": [{"series": "dissociative adsorption, as the reaction changes (crystal: Si; face: (110); cover of the other sites: H; at two bonded surface atoms (bare Si and bare Si))", "what_changes": "the reaction", "here": "Si₃H₈(g) → Si₂H₅* + SiH₃*"}, {"series": "dissociative adsorption, as the face changes (reaction: Si₃H₈(g) → Si₂H₅* + SiH₃*; crystal: Si; cover of the other sites: H)", "what_changes": "the face", "here": "(110), at two bonded surface atoms (bare Si and bare Si)"}, {"series": "dissociative adsorption, as the crystal changes (reaction: Si₃H₈(g) → Si₂H₅* + SiH₃*; face: (110); cover of the other sites: H; site: two bonded surface atoms)", "what_changes": "the crystal", "here": "Si, at two bonded surface atoms (bare Si and bare Si)"}, {"series": "dissociative adsorption, as the site changes (reaction: Si₃H₈(g) → Si₂H₅* + SiH₃*; crystal: Si; face: (110); cover of the other sites: H)", "what_changes": "the site", "here": "at two bonded surface atoms (bare Si and bare Si)"}], "method": {"slab": "The slab has 5 atomic layers, and was built at the bulk's r²SCAN+rVV10 lattice constants. Its lowest layer is held, as is the underside's ending of H. The top's reconstruction and cover were chosen, and weren't tested against others. For this record DFT relaxed all but the 24 held atoms of the slab's 82 (Si₆₀H₂₂), in a periodic cell of 11.53 by 10.87 Å at 90° (1.25 nm²) that is 27.5 Å high.", "dft": "Plane-wave PAW DFT in our DFT code, with a cutoff of 510 eV (around which the plane waves fade out), a 2×2 mesh of k-points shifted from Γ by 0.5 and 0.5 of a step, Gaussian smearing of 0.02 eV and a dipole correction. Each gas is one molecule in a box, at the same cutoff. Structures were converged on r²SCAN+rVV10's own forces, to 0.03 eV/Å unless a doubt says otherwise, by our optimiser, in which a learned potential only chooses the next point. Each energy is then a single point with a search for lower electronic states, magnetic ones included. The values in HSE06-D3(BJ), rev-vdW-DF2 and RPBE are such single points on r²SCAN+rVV10's structures, and not those methods' own minima or saddles. RPBE has no dispersion term, so can put a state that dispersion binds, as it does a large adsorbed molecule, far too high.", "search": "Paths were searched with the potential PET-MAD (PET-MAD-S 1.6, learned from r²SCAN without spin), with D3(BJ) added. From 2 choices of reacting atoms it relaxed 112 poses with the bonds half made, tried to climb from 22 of them to saddles, and drove the bonds from 10 other starts, and found 10 paths, repeats included. 4 of the lowest paths were then tried in DFT. The record gives one that runs downhill from the gas if there is one, and otherwise the lowest, preferring those without side reactions. Each saddle has a negative curvature in DFT, and was followed down on both sides. A lower path, or another reaction altogether, may exist. Any barrier between the gas and the path's start wasn't searched for in DFT.", "clusters": "A value “on a cluster” is the slab's in HSE06-D3(BJ), plus the named method's less HSE06-D3(BJ)'s on H20Si9, which is cut from each structure around the reacting atoms, with H on its 10 cut bonds. A gas is its own cluster. Those runs are our DFT code's, all-electron and scalar-relativistic, with the functionals in x2c-TZVPPall with added diffuse functions, and with no counterpoise correction. CCSD(T) is on restricted Hartree–Fock orbitals, with a frozen core and frozen natural orbitals, in x2c-TZVPPall, and MP2 adds the step to x2c-QZVPPall with diffuse functions, without extrapolating. Whatever the cluster leaves out, such as most of a molecule's binding by dispersion, stays the hybrid's. As a test of the cut, the change from r²SCAN+rVV10 to HSE06-D3(BJ) in the barrier differs by 0.03 eV between cluster and slab, or 8% of that value.", "zero_point_terms": "They are harmonic, from the vibrations of 19 atoms at and around the reacting bonds, with all the others held. Each is for r²SCAN+rVV10's own states, and needn't suit a method whose value is between others.", "warnings": "The optimiser's points go through the program's interface for dynamics, which can warn of a trajectory's energy whenever the search jumps to an unrelated structure. A real change of electronic state at a given structure shows against its single point, and is then listed as a doubt."}, "known_errors": ["This sort of step missed our check against measurements. Against 3 measured activation energies of hydrides' and HCl's sticking on Si(001) and Ge(001), with zero-point terms added and the lowest of our mechanisms for each, r²SCAN+rVV10 was off by 0.33 eV on average (98% of their mean size), and too low in each. On the same structures the error was 0.26 eV (77%) in HSE06-D3(BJ), 0.21 eV (62%) in rev-vdW-DF2, 0.19 eV (57%) in RPBE. An apparent activation energy of sticking is only a rough measure of the saddle's energy from the gas.", "In 94 random steps of this kind, a second search with two to four times the tries found a path more than 0.1 eV lower, or one with no barrier, in 6, where barriers averaged 1.0 eV. Six slower ones hadn't ended, and neither search can find a mechanism that wasn't among its routes.", "On our structures, mostly of non-metals, VASP's single points repeated 133 of r²SCAN+rVV10's barriers to 0.008 eV on average (1% of their mean size), and 159 reaction energies to 0.012 eV (1%). A finer k-mesh moved such values by under 0.01 eV on average (under 1%), and by 0.17 eV at most.", "Energies are electronic ones, extrapolated to no smearing, with no zero-point, thermal or entropy terms and no spin–orbit coupling. They hold for this slab and coverage, and the slab's size wasn't varied for this case."], "doubts": ["Some of these results are doubtful; see the notes after them."], "reacting_bonds": {"site_and_mechanism": "Si₂H₅ goes to a surface Si atom and SiH₃ to the other", "bonds_to_form": ["Si83–Si5", "Si84–Si2"], "bonds_to_break": ["Si83–Si84"]}, "outcome": "One saddle was found on the path.", "values": [{"quantity": "barrier", "definition": "The energy of the saddle less that of the path's start.", "eV": {"r²SCAN+rVV10": 0.41, "CCSD(T) on a cluster": 0.59, "HSE06-D3(BJ)": 0.43, "rev-vdW-DF2": 0.44, "RPBE": 0.47, "ωB97M-V on a cluster": 0.6}, "agreement": "The slab's 3 methods with dispersion span 0.03 eV, or 7% of r²SCAN+rVV10's value.", "zero_point_term_to_add_eV": {"r²SCAN+rVV10": -0.05}}, {"quantity": "saddle's energy from the gas", "definition": "The energy of the saddle less that of the reactants apart. It's negative where the saddle lies below the gas's level.", "eV": {"r²SCAN+rVV10": -0.21, "CCSD(T) on a cluster": -0.07, "HSE06-D3(BJ)": -0.41, "rev-vdW-DF2": -0.16, "RPBE": 0.71, "ωB97M-V on a cluster": -0.12}, "agreement": "The slab's 3 methods with dispersion agree on the sign, and span 0.25 eV, or 119% of r²SCAN+rVV10's value. RPBE, without dispersion, has the opposite sign to r²SCAN+rVV10.", "zero_point_term_to_add_eV": {"r²SCAN+rVV10": -0.02}}, {"quantity": "reverse barrier", "definition": "The energy of the saddle less that of the path's end.", "eV": {"r²SCAN+rVV10": 2.34, "CCSD(T) on a cluster": 2.64, "HSE06-D3(BJ)": 2.41, "rev-vdW-DF2": 2.19, "RPBE": 2.08, "ωB97M-V on a cluster": 2.57}, "agreement": "The slab's 3 methods with dispersion span 0.22 eV, or 9% of r²SCAN+rVV10's value.", "zero_point_term_to_add_eV": {"r²SCAN+rVV10": -0.1}}, {"quantity": "largest rise", "definition": "Each method's own largest rise from one state to a later one, between the reactants and the products, among the states that it calculated. In r²SCAN+rVV10 it's from the path's start to the saddle.", "eV": {"r²SCAN+rVV10": 0.41, "CCSD(T) on a cluster": 0.59, "HSE06-D3(BJ)": 0.43, "rev-vdW-DF2": 0.44, "RPBE": 0.71, "ωB97M-V on a cluster": 0.6}, "agreement": "The slab's 3 methods with dispersion span 0.03 eV, or 7% of r²SCAN+rVV10's value.", "zero_point_term_to_add_eV": {"r²SCAN+rVV10": -0.05}}, {"quantity": "adsorption energy", "definition": "The energy of the path's start less that of the reactants apart. It's negative where the gas binds, before it reacts. Only places near the reacting sites were searched.", "eV": {"r²SCAN+rVV10": -0.62, "CCSD(T) on a cluster": -0.65, "HSE06-D3(BJ)": -0.84, "rev-vdW-DF2": -0.61, "RPBE": 0.24, "ωB97M-V on a cluster": -0.73}, "agreement": "The slab's 3 methods with dispersion agree on the sign, and span 0.23 eV, or 37% of r²SCAN+rVV10's value. RPBE, without dispersion, has the opposite sign to r²SCAN+rVV10.", "zero_point_term_to_add_eV": {"r²SCAN+rVV10": 0.03}}, {"quantity": "reaction energy", "definition": "The energy of the path's end less that of the reactants apart. It's negative where the step releases energy. The product is the minimum in which this path ends, and may not be the lowest.", "eV": {"r²SCAN+rVV10": -2.55, "CCSD(T) on a cluster": -2.71, "HSE06-D3(BJ)": -2.81, "rev-vdW-DF2": -2.36, "RPBE": -1.37, "ωB97M-V on a cluster": -2.7}, "agreement": "The slab's 3 methods with dispersion agree on the sign, and span 0.45 eV, or 18% of r²SCAN+rVV10's value. RPBE, without dispersion, has the same sign as r²SCAN+rVV10.", "zero_point_term_to_add_eV": {"r²SCAN+rVV10": 0.08}}, {"quantity": "reaction energy to the lowest product found", "definition": "The same equation's energy, to the lowest product of a separate search over sites and conformers, which a learned potential proposed and DFT relaxed. No path to that product was calculated. This case's series take this value. Its route or site, before it relaxed: Si₂H₅ goes to a surface Si atom and SiH₃ to the other. In it Si2 is bonded to Si4, Si5, Si14 and Si83; Si5 is bonded to Si3, Si2, Si17 and Si84; Si83 is bonded to H92, H93, Si88 and Si2; Si84 is bonded to H85, H87, H86 and Si5.", "eV": {"r²SCAN+rVV10": -2.63, "HSE06-D3(BJ)": -2.88, "rev-vdW-DF2": -2.42, "RPBE": -1.4}, "agreement": "The slab's 3 methods with dispersion agree on the sign, and span 0.46 eV, or 17% of r²SCAN+rVV10's value. RPBE, without dispersion, has the same sign as r²SCAN+rVV10."}], "rate_constants": {"about": "log₁₀ of rates in s⁻¹ over one saddle at one site, by harmonic transition-state theory. Each takes its method's energies, and r²SCAN+rVV10's quantum vibrations of the atoms that the zero-point terms cover, with those under 50 cm⁻¹ raised to that. The spread is that of the methods with dispersion. It isn't the whole error, since tunnelling, other paths, anharmonic motion and the other atoms' entropy are left out. None is given where a barrier is too low for the theory, or from a molecule that the method binds by under 3kT. They haven't been checked against measurements, and aren't rates of growth or etching.", "tables": [{"of": "From the gas over the saddle. It's for a free site and an ideal gas at 1 Torr, and holds while adsorbed molecules mostly desorb again. None is given where they would mostly fill the site.", "rates": [{"celsius": 400, "log10_per_second": {"r²SCAN+rVV10": 1.5, "CCSD(T) on a cluster": 0.4, "HSE06-D3(BJ)": 2.9, "rev-vdW-DF2": 1.1, "RPBE": -5.4, "ωB97M-V on a cluster": 0.8}, "spread_in_decades": 2.5}, {"celsius": 600, "log10_per_second": {"r²SCAN+rVV10": 1.2, "CCSD(T) on a cluster": 0.4, "HSE06-D3(BJ)": 2.4, "rev-vdW-DF2": 1.0, "RPBE": -4.1, "ωB97M-V on a cluster": 0.7}, "spread_in_decades": 2.0}, {"celsius": 800, "log10_per_second": {"r²SCAN+rVV10": 1.1, "CCSD(T) on a cluster": 0.4, "HSE06-D3(BJ)": 2.0, "rev-vdW-DF2": 0.9, "RPBE": -3.2, "ωB97M-V on a cluster": 0.7}, "spread_in_decades": 1.6}, {"celsius": 1000, "log10_per_second": {"r²SCAN+rVV10": 1.1, "CCSD(T) on a cluster": 0.5, "HSE06-D3(BJ)": 1.9, "rev-vdW-DF2": 0.9, "RPBE": -2.6, "ωB97M-V on a cluster": 0.7}, "spread_in_decades": 1.4}]}, {"of": "From the path's start over the saddle. The molecule can desorb instead, so this doesn't rank gases by how readily they react.", "rates": [{"celsius": 400, "log10_per_second": {"r²SCAN+rVV10": 9.6, "CCSD(T) on a cluster": 8.3, "HSE06-D3(BJ)": 9.5, "rev-vdW-DF2": 9.3, "RPBE": null, "ωB97M-V on a cluster": 8.2}, "spread_in_decades": 1.4}, {"celsius": 600, "log10_per_second": {"r²SCAN+rVV10": 10.2, "CCSD(T) on a cluster": 9.2, "HSE06-D3(BJ)": 10.1, "rev-vdW-DF2": 10.0, "RPBE": null, "ωB97M-V on a cluster": 9.1}, "spread_in_decades": 1.1}, {"celsius": 800, "log10_per_second": {"r²SCAN+rVV10": 10.6, "CCSD(T) on a cluster": 9.8, "HSE06-D3(BJ)": 10.5, "rev-vdW-DF2": 10.5, "RPBE": null, "ωB97M-V on a cluster": 9.7}, "spread_in_decades": 0.9}, {"celsius": 1000, "log10_per_second": {"r²SCAN+rVV10": 10.9, "CCSD(T) on a cluster": 10.2, "HSE06-D3(BJ)": 10.8, "rev-vdW-DF2": 10.8, "RPBE": null, "ωB97M-V on a cluster": 10.2}, "spread_in_decades": 0.7}]}, {"of": "Backwards from the path's end over the saddle.", "rates": [{"celsius": 400, "log10_per_second": {"r²SCAN+rVV10": -3.7, "CCSD(T) on a cluster": -6.0, "HSE06-D3(BJ)": -4.3, "rev-vdW-DF2": -2.6, "RPBE": -1.8, "ωB97M-V on a cluster": -5.5}, "spread_in_decades": 3.4}, {"celsius": 600, "log10_per_second": {"r²SCAN+rVV10": 0.2, "CCSD(T) on a cluster": -1.6, "HSE06-D3(BJ)": -0.2, "rev-vdW-DF2": 1.0, "RPBE": 1.7, "ωB97M-V on a cluster": -1.2}, "spread_in_decades": 2.6}, {"celsius": 800, "log10_per_second": {"r²SCAN+rVV10": 2.6, "CCSD(T) on a cluster": 1.2, "HSE06-D3(BJ)": 2.3, "rev-vdW-DF2": 3.3, "RPBE": 3.8, "ωB97M-V on a cluster": 1.5}, "spread_in_decades": 2.1}, {"celsius": 1000, "log10_per_second": {"r²SCAN+rVV10": 4.3, "CCSD(T) on a cluster": 3.1, "HSE06-D3(BJ)": 4.0, "rev-vdW-DF2": 4.9, "RPBE": 5.3, "ωB97M-V on a cluster": 3.4}, "spread_in_decades": 1.8}]}]}, "notes": ["HSE06-D3(BJ)'s values, and those on a cluster that build on them, are less sure, since the program warned of the path's start (dispersion reference change)."], "states": {"about": "All of these are r²SCAN+rVV10's, unless a key names another method. An atom's number is its place in the cell, and a bonded neighbour is any atom within about 1.3 times the sum of the covalent radii, which at a saddle can be a mere contact. Energies count from the surface before the step, with any arriving gas far away. An imaginary wavenumber is from DFT's curvature along a direction that the optimiser's model gave, so its size is a lower limit. Stiff vibrations are the harmonic ones above 1300 cm⁻¹, of the atoms around the reacting bonds alone. Bader's charges are left out where their basins were doubtful, and on a slab with covalent bonds between like atoms, where their signs can mislead. Löwdin's are on another scale, and are too positive by the electrons that their orbitals miss, as their mean shows. A slab's gap and edges are those of the whole thin slab at its k-points, surface states and underside included, so they aren't the material's own. Those points omit Γ, so they can overstate even the slab's gap, and serve only to compare states. Where a molecule has no bound empty level, its LUMO is a state of its box. The dipole is the whole cell's, and is positive where its positive end is on top.", "in_order": [{"state": "the surface before the step", "is": "a minimum", "stiff_vibrations_per_cm": [2136, 2160], "bonded_neighbours_Å": {"Si2": "Si5 2.28, Si4 2.37, Si14 2.41", "Si5": "Si2 2.28, Si17 2.32, Si3 2.34"}, "loewdin_charges_e": {"Si2": -0.14, "Si5": 0.22, "mean of all atoms": 0.04}, "gap_eV": {"r²SCAN+rVV10": 1.0, "HSE06-D3(BJ)": 1.41}, "band_edges_from_the_vacuum_eV": {"r²SCAN+rVV10": {"highest_filled": -5.14, "lowest_empty": -4.15}, "HSE06-D3(BJ)": {"highest_filled": -5.35, "lowest_empty": -3.94}}, "dipole_e_Å": -0.07}, {"state": "the arriving gas", "is": "a molecule of Si₃H₈", "lengths_Å": {"Si83–Si84": 2.34}, "stiff_vibrations_per_cm": [2191, 2198, 2209, 2213, 2217, 2218, 2220, 2222], "bonded_neighbours_Å": {"Si83": "H93 1.49, H92 1.49, Si84 2.34, Si88 2.34", "Si84": "H85 1.48, H87 1.49, H86 1.49, Si83 2.34"}, "loewdin_charges_e": {"Si83": 0.24, "Si84": 0.4, "mean of all atoms": 0.05}, "homo_lumo_gap_eV": {"r²SCAN+rVV10": 6.35, "HSE06-D3(BJ)": 6.88}}, {"state": "the path's start", "is": "a minimum", "energy_eV": -0.62, "lengths_Å": {"Si83–Si5": 3.07, "Si84–Si2": 3.6, "Si83–Si84": 2.34}, "bonded_neighbours_Å": {"Si2": "Si5 2.32, Si4 2.37, Si14 2.38", "Si5": "H93 1.82, Si2 2.32, Si17 2.35, Si3 2.35", "Si83": "H92 1.49, H93 1.56, Si84 2.34, Si88 2.35", "Si84": "H85 1.48, H87 1.48, H86 1.49, Si83 2.34"}, "loewdin_charges_e": {"Si2": -0.22, "Si5": 0.24, "Si83": 0.31, "Si84": 0.41, "mean of all atoms": 0.04}, "gap_eV": {"r²SCAN+rVV10": 1.34, "HSE06-D3(BJ)": 1.78}, "dipole_e_Å": 0.26, "other_bonds_since_the_reactants": "Si5–H93 formed"}, {"state": "the saddle", "is": "a saddle", "energy_eV": -0.21, "lengths_Å": {"Si83–Si5": 2.56, "Si84–Si2": 2.53, "Si83–Si84": 2.48}, "angles_deg": {"Si84–Si83–Si5": 91, "Si83–Si84–Si2": 81}, "imaginary_wavenumber_per_cm": 190, "bonded_neighbours_Å": {"Si2": "Si5 2.35, Si4 2.36, Si14 2.38, Si84 2.53", "Si5": "H93 1.65, Si3 2.35, Si2 2.35, Si17 2.35, Si83 2.56", "Si83": "H92 1.50, H93 1.73, Si88 2.35, Si84 2.48, Si5 2.56", "Si84": "H85 1.49, H87 1.50, H86 1.54, Si83 2.48, Si2 2.53"}, "loewdin_charges_e": {"Si2": -0.07, "Si5": 0.19, "Si83": 0.19, "Si84": 0.39, "mean of all atoms": 0.04}, "gap_eV": {"r²SCAN+rVV10": 1.65, "HSE06-D3(BJ)": 2.09}, "dipole_e_Å": -0.07, "other_bonds_since_the_reactants": "Si5–H93 formed"}, {"state": "the path's end", "is": "a minimum", "energy_eV": -2.55, "lengths_Å": {"Si83–Si5": 2.36, "Si84–Si2": 2.35, "Si83–Si84": 3.86}, "bonded_neighbours_Å": {"Si2": "Si4 2.35, Si84 2.35, Si5 2.35, Si14 2.37", "Si5": "Si2 2.35, Si3 2.35, Si17 2.36, Si83 2.36", "Si83": "H93 1.49, H92 1.49, Si88 2.34, Si5 2.36", "Si84": "H87 1.48, H85 1.48, H86 1.49, Si2 2.35"}, "loewdin_charges_e": {"Si2": 0.0, "Si5": 0.02, "Si83": 0.23, "Si84": 0.4, "mean of all atoms": 0.04}, "gap_eV": {"r²SCAN+rVV10": 2.04, "HSE06-D3(BJ)": 2.47}, "dipole_e_Å": -0.05}]}, "structures": {"about": "Positions in Å of the reacting groups and the atoms that hold them, with the vacuum along +z. The slab is periodic in its plane, so two bonded atoms may be printed a cell apart. The minima and saddles are r²SCAN+rVV10's.", "the path's start": "Si2 3.79 1.12 15.17; Si3 7.68 1.37 14.85; Si4 2.00 2.65 14.87; Si5 5.60 2.45 14.61; Si14 3.86 0.05 13.04; Si17 5.75 4.11 12.95; Si83 6.00 3.52 17.45; Si84 5.09 1.62 18.48; H85 5.64 0.35 17.97; H86 5.55 1.82 19.89; H87 3.61 1.66 18.46; Si88 5.26 5.47 18.53; H89 5.72 6.71 17.86; H90 3.78 5.45 18.65; H91 5.86 5.40 19.89; H92 7.48 3.47 17.41; H93 5.59 3.68 15.95", "the saddle": "Si2 3.87 1.28 15.03; Si3 7.72 1.37 14.89; Si4 1.99 2.69 14.88; Si5 5.76 2.65 14.78; Si14 3.82 0.01 13.00; Si17 5.77 4.11 12.94; Si83 5.43 3.02 17.30; Si84 4.24 0.85 17.49; H85 5.31 -0.19 17.44; H86 4.44 1.40 18.92; H87 2.89 0.25 17.73; Si88 4.54 4.86 18.46; H89 5.28 6.11 18.16; H90 3.10 5.04 18.20; H91 4.75 4.51 19.89; H92 6.81 2.87 17.85; H93 5.96 3.87 15.88", "the path's end": "Si2 3.84 1.39 14.94; Si3 7.68 1.36 14.85; Si4 1.92 2.74 14.85; Si5 5.77 2.74 14.94; Si14 3.84 0.00 13.02; Si17 5.77 4.09 13.01; Si83 6.13 3.51 17.14; Si84 3.66 0.55 17.12; H85 4.83 -0.24 17.59; H86 3.53 1.76 17.98; H87 2.43 -0.26 17.31; Si88 4.81 5.00 18.37; H89 5.16 6.41 18.07; H90 3.35 4.79 18.16; H91 5.12 4.73 19.80; H92 6.11 2.22 17.89; H93 7.54 3.99 17.23"}, "notes_on_the_results": {"doubts": ["Another proposed path, which might be lower, came to nothing in DFT. It reacted in another way first."]}, "run_times": ["relaxations with the learned potential PET-MAD and D3(BJ) (82 atoms): 29 s on 8 vCPUs (AMD EPYC).", "search for the step's paths with the learned potential PET-MAD and D3(BJ) (93 atoms): 1,103 s on 16 vCPUs (Intel Xeon).", "r²SCAN+rVV10 relaxation in our DFT code, with the learned potential PET-MAD choosing the steps, 7 runs (82 to 93 atoms): 39 to 102 s each on 16 vCPUs (AMD EPYC, Intel Xeon).", "r²SCAN+rVV10 single point in our DFT code, with a search for lower electronic states, 10 runs (82 to 93 atoms): 72 to 116 s each on 16 vCPUs (AMD EPYC, AMD EPYC 9755, Intel Xeon).", "r²SCAN+rVV10 relaxation of a molecule in our DFT code, with the learned potential PET-MAD choosing the steps (11 atoms): 22 s on 8 vCPUs (AMD EPYC).", "r²SCAN+rVV10 single point of a molecule in our DFT code, with a search for lower electronic states (11 atoms): 31 s on 8 vCPUs (AMD EPYC).", "r²SCAN+rVV10 search for saddles and their ends in our DFT code, with the learned potential PET-MAD choosing the steps (93 atoms): 2,676 s on 16 vCPUs (AMD EPYC).", "search for the lowest product with the learned potential PET-MAD and D3(BJ) (93 atoms): 320 s on 16 vCPUs (AMD EPYC).", "rev-vdW-DF2 single point in our DFT code, with a search for lower electronic states, 2 runs (82 to 93 atoms): 45 to 106 s each on 16 vCPUs (AMD EPYC, AMD EPYC 9755).", "RPBE single point in our DFT code, with a search for lower electronic states, 2 runs (82 to 93 atoms): 38 to 82 s each on 16 vCPUs (AMD EPYC, AMD EPYC 9755).", "HSE06-D3(BJ) single point in our DFT code, with a search for lower electronic states (93 atoms): 18 s on one H100.", "ωB97M-V single point in our DFT code, with a search for lower electronic states (93 atoms): 49 s on one H100.", "rev-vdW-DF2 single point of a molecule in our DFT code, with a search for lower electronic states (11 atoms): 13 s on 8 vCPUs (AMD EPYC).", "RPBE single point of a molecule in our DFT code, with a search for lower electronic states (11 atoms): 8 s on 8 vCPUs (AMD EPYC).", "HSE06-D3(BJ) single point of a molecule in our DFT code, with a search for lower electronic states (11 atoms): 28 s on 8 vCPUs (AMD EPYC).", "HSE06-D3(BJ) single point in our DFT code, with a search for lower electronic states (82 atoms): 13 s on one H200.", "rev-vdW-DF2 single points on 3 structures in our DFT code, with a search for lower electronic states (93 atoms): 160 s on 16 vCPUs (AMD EPYC).", "RPBE single points on 3 structures in our DFT code, with a search for lower electronic states (93 atoms): 91 s on 16 vCPUs (AMD EPYC).", "HSE06-D3(BJ) single points on 3 structures in our DFT code, with a search for lower electronic states (93 atoms): 52 s on one H200.", "r²SCAN+rVV10 force constants by finite differences in our DFT code, 4 runs (82 to 93 atoms): 237 to 1,131 s each on 16 vCPUs (AMD EPYC).", "r²SCAN+rVV10 force constants by finite differences in our DFT code (11 atoms): 328 s on 8 vCPUs (AMD EPYC).", "single points of a molecule or a capped cluster in HSE06-D3(BJ), ωB97M-V, r²SCAN+rVV10, in a triple-zeta basis, in our DFT code, 5 runs (11 to 29 atoms): 5 to 46 s each on 8 vCPUs (AMD EPYC, Intel Xeon).", "CCSD(T) of a molecule or a capped cluster in a triple-zeta basis, with MP2 in a quadruple-zeta one, in our DFT code (18 atoms): 57 s on 16 vCPUs (AMD EPYC).", "CCSD(T) of a molecule or a capped cluster in a triple-zeta basis, with MP2 in a quadruple-zeta one, in our DFT code (11 atoms): 20 s on 8 vCPUs (AMD EPYC).", "CCSD(T) of a molecule or a capped cluster in a triple-zeta basis, with MP2 in a quadruple-zeta one, in our DFT code, 3 runs (29 atoms): 185 to 252 s each on 32 vCPUs (Intel Xeon)."]}